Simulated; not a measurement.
{"formula": "Zn3Ga12Al", "space_group": "P-1", "property": "Bader charges", "method": {"name": "r²SCAN, with Bader's analysis of the density", "program": "our DFT code", "known_error": "In our tests on over 100 crystals, our DFT code's and VASP's mean charges of an element differed by 0.01 e in the median, and by about 0.3 e at most, in perchlorates, where our DFT code's match a calculation with all the electrons."}, "notes": ["Sites are numbered by element in the order of the structure's list, and are given only where an element's atoms differ by 0.05 e or more.", "A Bader charge is not an oxidation state: in a salt it's usually smaller, and in an alloy it also counts how the atoms share the space.", "Our own script averages the atoms' charges, and gives any maximum of the density on a bond between two like atoms of a non-metal or metalloid to those atoms.", "Electrons between the atoms, as in an electride, count as an atom's unless the density has a maximum there."], "values": {"mean_charges_e": {"Zn": 0.05, "Ga": -0.08, "Al": 0.85}, "charges_of_unlike_sites_e": {"Ga1": 0.0, "Ga2": -0.01, "Ga3": -0.01, "Ga4": -0.15, "Ga5": -0.04, "Ga6": -0.01, "Ga7": -0.29}, "mean_basin_volumes_Å3": {"Zn": 15.9, "Ga": 18.2, "Al": 13.9}}, "structure": {"cell": {"a": 4.311, "b": 6.29, "c": 11.036, "alpha": 92.2, "beta": 80.07, "gamma": 72.41}, "sites": [["Zn", "1a", 0, 0, 0], ["Zn", "2i", 0.0036, 0.7492, 0.2447], ["Ga", "1e", 0.5, 0.5, 0], ["Ga", "1f", 0.5, 0, 0.5], ["Ga", "2i", -0.0004, 0.6268, 0.8753], ["Ga", "2i", 0.0045, 0.1175, 0.3727], ["Ga", "2i", 0.4998, 0.1222, 0.8765], ["Ga", "2i", 0.4989, 0.2524, 0.2508], ["Ga", "2i", 0.5001, 0.3681, 0.6303], ["Al", "1g", 0, 0.5, 0.5]], "relaxed_in": "r²SCAN", "starting_structure": "a calculated one from the Alexandria database"}, "ground_state": {"method": "r²SCAN", "program": "our DFT code", "energy_above_hull_meV_per_atom": 104, "magnetic_order": "none"}, "run_times": {"this_property": ["Our DFT code, r²SCAN single point with Bader charges (16 atoms, 810 k-points): 1.8 min on 16 vCPUs (Intel Xeon)."]}}